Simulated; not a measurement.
{"property": "cleavage", "host": "Cu3Au", "host_structure": "L1₂", "plane": "(1 0 0)", "series": ["The cleavage of L1₂ Cu3Au", "The cleavage of L1₂ crystals on (1 0 0)"], "definition": "The work of separation is the energy to part the crystal at a cut, per unit area, and so is the sum of the two new faces' energies. The rigid one moves the two sides apart with no atom relaxed, and the traction is its slope with the opening. The cut is the one with the lowest relaxed work that was found in the plane's own cell, and the lowest work also counts any wider cell that was searched. Griffith's toughness is the stress intensity at which a sharp mode-I crack on this plane releases the lowest work, by anisotropic elasticity in plane strain. It is given as a range over the directions of the crack's front. It leaves out lattice trapping and plastic flow, so a ductile metal's real toughness is far higher. The z axis is the plane's normal, so a slab's upper face is (1 0 0).", "method": "r²SCAN in VASP 6.6.1 (a patched build), on 20 atoms that are 18.7 Å thick, in a cell of 3.73 × 3.73 Å, with about 12.5 Å of vacuum once they're apart. The learned potential PET-MAD ranked 3 cuts of the plane's own cell, and searched the lowest for other forms, in 62 relaxations from shakes and bursts of heat. It searched 2 doubled cells likewise, for reconstructions and stepped cuts, in 234 more. r²SCAN then relaxed the starts that are listed, and every value and structure here is DFT's. No atom was added or removed, and a reconstruction of a longer period would be missed. Proposed forms in which a layer peels off were left out, since in a metastable crystal they begin another phase. So were clean faces on which the search's heat or hard shakes had put an atom on another element's site, or sunk one metal below another, which takes diffusion. The slab's middle, with 4 of its atoms, was held as in the crystal. The rest was relaxed on 64 k-points, and the energy is on 162 k-points, with Methfessel–Paxton smearing of 0.2 eV and, where its faces differ, a dipole correction. A relaxation had that only if the slab has a gap and its two vacuum levels differ by over 1 eV. The closed cell has the same points in the plane, and its cut was opened by lengthening its third vector, with fewer points along that as it opens, which can move the curve's tail by up to 3% of the work. All values are from plane waves to 600 eV and the PAW datasets Cu_GW and Au_sv_GW. Stresses were corrected for the basis's Pulay stress. The clean cells were run without spin. PBEsol, RPBE and r²SCAN+rVV10 repeated the key energies, and the traction at r²SCAN's peak, as single points on its structures, strained to their own lattices, but for r²SCAN+rVV10, which is on r²SCAN's. The other functionals had the starting moments of r²SCAN's magnetic states, and tried no others. Bader's charges are from critic2. Neighbours are listed out to 3.22 Å, or to 1.22 times the nearest one's distance if that is more, and gaps are those on the k-mesh. There is no spin–orbit coupling, zero-point motion or temperature.", "known_errors": "The main method missed its check against published measurements, most of them taken from abstracts or at second hand: Griffith's toughness was off by 64% (1.3 MPa√m) at the median of 12 measured planes of metallic crystals, and too low in 9, as plastic flow adds to the real one, and the order was right in 60% of the pairs whose measurements differ by over 30%. The plane of lowest toughness was one that is seen to cleave most readily in 36 of 47 crystals. In a sample of planes, a finer k-mesh or a thicker slab moved the work by under 1%, but by 3% where a face reconstructs deeply. Single points in a second code, our DFT code, on the same structures gave most works within 2%, and all within about 4%. With dispersion a slab still attracts its images: twice the vacuum raised such functionals' works by up to 0.013 J/m², which is 3% of a layered crystal's. A harder search of the wider cells was then added wherever a wider form competes, except in metallic elements, but such a plane may have a still lower one. The traction is that of the cut of the lowest rigid work, and on the learned potential another cut's peak is over 10% lower in 4% of planes.", "rigid_work_of_separation_J_per_m2": {"r2SCAN": 3.11, "PBEsol": 3.33, "RPBE": 2.2, "r2SCAN+rVV10": 3.73}, "relaxed_work_of_separation_J_per_m2": {"r2SCAN": 3.06, "PBEsol": 3.29, "RPBE": 2.16, "r2SCAN+rVV10": 3.67}, "agreement_on_the_lowest_work": "The methods span 1.51 J/m², or 50% of their mean size.", "peak_traction_GPa": {"r2SCAN": 21.1, "PBEsol": 23.1, "RPBE": 16.4, "r2SCAN+rVV10": 23.0}, "agreement_on_the_traction": "The methods span 6.7 GPa, or 32% of their mean size.", "opening_at_the_peak_r2SCAN_ang": 0.56, "Griffith_toughness_r2SCAN_MPa_sqrt_m": [0.69, 0.72], "stiffness_along_the_normal_r2SCAN_GPa": 207, "cut": {"bonds_broken_in_the_cell": "4 Cu–Cu of 2.64 Å, 4 Cu–Au of 2.64 Å", "outermost_atoms": "2 Cu on the upper face and 1 Cu + 1 Au on the lower", "gap_between_its_atomic_planes_ang": 1.87, "bonds_broken_per_nm2": 57.4, "rigid_work_per_broken_bond_r2SCAN_eV": 0.34}, "perfect_crystal_r2SCAN": {"space_group": "Pm-3m (221)", "conventional_cell_to_which_the_indices_refer": {"a_ang": 3.733}, "atoms": [{"element": "Cu", "neighbours_ang": "4 Au at 2.639, 8 Cu at 2.639", "bader_charge_e": 0.19}, {"element": "Au", "neighbours_ang": "12 Cu at 2.639", "bader_charge_e": -0.56}]}, "rigid_opening_r2SCAN": {"columns": ["opening_ang", "energy_J_per_m2", "traction_GPa"], "rows": ["0 | 0.0 | 0.12", "0.15 | 0.112 | 11.8", "0.3 | 0.337 | 17.8", "0.45 | 0.626 | 20.5", "0.56 | 0.855 | 21.1", "0.6 | 0.937 | 21.0", "0.8 | 1.341 | 19.5", "1.05 | 1.781 | 16.0", "1.4 | 2.249 | 11.1", "1.9 | 2.665 | 6.16", "2.6 | 2.943 | 2.42", "3.6 | 3.076 | 0.54", "apart | 3.11 | –"]}, "starts_on_the_coarser_mesh_r2SCAN": [{"start": "the rigid cut", "work_J_per_m2": 3.06, "ended": "as the one given"}, {"start": "a shake of the best", "work_J_per_m2": 3.06}], "relaxed_slab_r2SCAN": {"work_function_eV": {"upper_face": 4.46, "lower_face": 4.8}, "outermost_atoms_of_the_upper_face": [{"element": "Cu", "depth_ang": 0.0, "moved_outwards_ang": -0.06, "moved_sideways_ang": 0.0, "neighbours_ang": "2 Cu at 2.589, 2 Au at 2.594, 4 Cu at 2.639", "bader_charge_e": 0.08}, {"element": "Cu", "depth_ang": 1.79, "moved_outwards_ang": 0.01, "moved_sideways_ang": 0.0, "neighbours_ang": "4 Cu at 2.589, 4 Au at 2.639, 4 Cu at 2.647", "bader_charge_e": 0.2}, {"element": "Au", "depth_ang": 1.8, "moved_outwards_ang": 0.01, "moved_sideways_ang": 0.0, "neighbours_ang": "4 Cu at 2.594, 8 Cu at 2.641", "bader_charge_e": -0.55}], "outermost_atoms_of_the_lower_face": [{"element": "Au", "depth_ang": 0.0, "moved_outwards_ang": 0.0, "moved_sideways_ang": 0.0, "neighbours_ang": "8 Cu at 2.637", "bader_charge_e": -0.46}, {"element": "Cu", "depth_ang": 0.11, "moved_outwards_ang": -0.11, "moved_sideways_ang": 0.0, "neighbours_ang": "4 Cu at 2.553, 4 Au at 2.642", "bader_charge_e": 0.21}, {"element": "Cu", "depth_ang": 1.86, "moved_outwards_ang": 0.01, "moved_sideways_ang": 0.0, "neighbours_ang": "2 Cu at 2.553, 6 Cu at 2.637, 2 Au at 2.632, 2 Au at 2.651", "bader_charge_e": 0.21}], "structure": {"cell_ang": [[3.733, 0.0, 0.0], [0.0, 3.733, 0.0], [0.0, 0.0, 29.3]], "atoms_ang": ["Cu -1.866 -1.866 6.360", "Au 0.000 0.000 6.246", "Cu 0.000 -1.866 8.102", "Cu -1.866 0.000 8.102", "Cu -1.866 -1.866 9.956", "Au 0.000 0.000 9.985", "Cu 0.000 -1.866 11.850", "Cu -1.866 0.000 11.850", "Cu -1.866 -1.866 13.715", "Au 0.000 0.000 13.715", "Cu 0.000 -1.866 15.582", "Cu -1.866 0.000 15.582", "Cu -1.866 -1.866 17.446", "Au 0.000 0.000 17.450", "Cu 0.000 -1.866 19.317", "Cu -1.866 0.000 19.317", "Cu -1.866 -1.866 21.194", "Au 0.000 0.000 21.187", "Cu 0.000 -1.866 22.989", "Cu -1.866 0.000 22.989"]}}, "run_times": ["r²SCAN relaxation of the crystal, in VASP (4 atoms): 191 s on 16 vCPUs (AMD EPYC).", "a search of cuts and their faces on the learned potential PET-MAD (20 atoms): 178 s on 16 vCPUs (Intel Xeon).", "r²SCAN relaxation of a slab, in VASP (20 atoms): 1,450 s on 16 vCPUs (Intel Xeon).", "r²SCAN relaxation of a slab, from a shake, in VASP (20 atoms): 1,543 s on 16 vCPUs (Intel Xeon).", "r²SCAN single point of the closed cell, in VASP (20 atoms): 925 s on 16 vCPUs (AMD EPYC).", "r²SCAN single point of a slab, in VASP, 2 runs (20 atoms): 1,052 to 1,431 s each on 16 vCPUs (AMD EPYC).", "r²SCAN single point of a partly opened cut, in VASP, 11 runs (20 atoms): 582 to 2,745 s each on 16 vCPUs (AMD EPYC, Intel Xeon).", "PBEsol relaxation of the crystal, in VASP (4 atoms): 46 s on 16 vCPUs (AMD EPYC).", "PBEsol single point of the closed cell, in VASP (20 atoms): 562 s on 16 vCPUs (AMD EPYC).", "PBEsol single point of a slab, in VASP, 2 runs (20 atoms): 487 to 722 s each on 16 vCPUs (AMD EPYC).", "PBEsol single point of a partly opened cut, in VASP (20 atoms): 575 s on 16 vCPUs (AMD EPYC).", "RPBE relaxation of the crystal, in VASP (4 atoms): 59 s on 16 vCPUs (AMD EPYC).", "RPBE single point of the closed cell, in VASP (20 atoms): 469 s on 16 vCPUs (AMD EPYC).", "RPBE single point of a slab, in VASP, 2 runs (20 atoms): 679 to 732 s each on 16 vCPUs (AMD EPYC).", "RPBE single point of a partly opened cut, in VASP (20 atoms): 589 s on 16 vCPUs (AMD EPYC).", "r²SCAN+rVV10 single point of the closed cell, in VASP (20 atoms): 1,572 s on 16 vCPUs (AMD EPYC).", "r²SCAN+rVV10 single point of a slab, in VASP, 2 runs (20 atoms): 841 to 2,225 s each on 16 vCPUs (Intel Xeon).", "r²SCAN+rVV10 single point of a partly opened cut, in VASP (20 atoms): 1,036 s on 16 vCPUs (AMD EPYC).", "a search of faces in a wider cell on the learned potential PET-MAD, 2 runs (40 atoms): 473 to 585 s each on 16 vCPUs (AMD EPYC, Intel Xeon).", "r²SCAN phonons and stiffness of the unstrained crystal, in VASP (32 atoms): 1,603 s on 32 vCPUs (AMD EPYC)."]}